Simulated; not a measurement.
{"formula": "CaGa2Te4", "space_group": "I-4", "property": "Bader charges", "method": {"name": "r²SCAN+rVV10, with Bader's analysis of the density", "program": "our DFT code", "known_error": "In our tests on over 100 crystals, our DFT code's and VASP's mean charges of an element differed by 0.01 e in the median, and by about 0.3 e at most, in perchlorates, where our DFT code's match a calculation with all the electrons."}, "notes": ["A Bader charge is not an oxidation state: in a salt it's usually smaller, and in an alloy it also counts how the atoms share the space.", "Our own script averages the atoms' charges, and gives any maximum of the density on a bond between two like atoms of a non-metal or metalloid to those atoms.", "The values leave out spin–orbit coupling.", "The remaining notes are on the crystal's structure and ground state.", "The gap in r²SCAN+rVV10 is typically 20 to 30% too narrow, by our tests.", "With spin–orbit coupling a gap in r²SCAN+rVV10 is usually too narrow, so it needn't be nearer the real one than the gap without."], "values": {"mean_charges_e": {"Ca": 1.52, "Ga": 0.7, "Te": -0.73}, "mean_basin_volumes_Å3": {"Ca": 16.3, "Ga": 17.5, "Te": 44.5}}, "structure": {"cell": {"a": 7.114, "c": 9.066}, "sites": [["Ca", "2a", 0, 0, 0], ["Ga", "2b", 0, 0, 0.5], ["Ga", "2c", 0, 0.5, 0.25], ["Te", "8g", 0.2121, 0.2216, 0.3434]], "relaxed_in": "r²SCAN+rVV10", "starting_structure": "a calculated one from the Open Quantum Materials Database"}, "ground_state": {"method": "r²SCAN+rVV10", "program": "our DFT code", "energy_above_hull_meV_per_atom": 75, "magnetic_order": "none"}, "notes_on_the_results": {"notes": ["The remaining notes are on the crystal's structure and ground state.", "Another structure of this formula, one built by analogy with a form of SrGa₂Te₄, in space group Cccm, lies 53 meV per atom below the crystal."]}, "run_times": {"this_property": ["Our DFT code, r²SCAN+rVV10 single point with Bader charges (7 atoms, 192 k-points): 34 s on 4 vCPUs (Intel Xeon)."]}}